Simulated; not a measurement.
{"step": "PtO* → Pt* + O*", "face": "Pt(111)", "about": "Part of a network of reactions for the thermal atomic layer deposition of Pt on itself. The slab was cut from the crystal at rev-vdW-DF2's lattice (a = 3.954 Å), and is 6.8 Å thick, with its lowest 50% of atoms held. In rev-vdW-DF2's tests of this slab with Cl, CO and an adatom, a finer k-mesh than the energies' moved an energy of adsorption by up to 0.02 eV (1.5%), a wider cell (where the site was the same) by 0.03 eV (1.7%), and more held layers by 0.04 eV (2.7%), where the percentages are of those energies' mean size.", "method": "Plane-wave PAW DFT in our DFT code. rev-vdW-DF2 made the structures and vibrations, from starts that learned potentials proposed, and r²SCAN+rVV10, optB88-vdW and RPBE are single points on those structures. optB88-vdW is close kin to rev-vdW-DF2, so their agreement shows little, and RPBE has no dispersion, so it binds large fragments too weakly. A star marks what is adsorbed. Each fragment is alone in its cell on a clean face, where a film that grows is crowded and rough. Energies are electronic, with no zero-point energy unless they say so. The slab is Pt76, with its lowest 38 atoms held, in a cell of 1.29 nm² by 22.5 Å, with a dipole correction. Its k-mesh is 2×2 shifted for structures and 3×3 shifted for energies, which are extrapolated from a Gaussian smearing of 0.2 eV. Each energy had a search for lower electronic states. rev-vdW-DF2's also tested for a magnet, and the other methods have spin only where it found one. Wavenumbers are with the slab held still, so by the reduced mass the stretch of a bond to one of its atoms is too low, by up to about half where that atom is much the lighter. Reactants and products are each at their lowest found, and apart, from runs that aren't among those timed here. Atoms count as bonded within 1.22 times the sum of their covalent radii plus 0.1 Å, and hollows of different stacking aren't told apart.", "search": "The learned potential PET-MAD began 18 scans and 40 guesses with the bonds half made, and refined the lowest, which it also tried at 24 other places. Another learned potential climbed from 32 copies of the lowest tops. A second search began from a low pose of PtO* that DFT had relaxed. DFT tried 2 of the lowest paths, and a lower one may exist. Moves between sites and conformers are taken to be faster than the step. One calculator jumped between all these structures, which is the likely cause of any warning on its trajectory's energy.", "known_errors": ["Against 15 barriers of small molecules on Ru, Rh, Ir and NiAl, derived from measurements (three are those of functionals that match molecular beams, one of them RPBE), the mean absolute error was 0.41 eV (46% of the mean size) in rev-vdW-DF2, 0.50 (55%) in r²SCAN+rVV10, 0.35 (39%) in optB88-vdW and 0.16 (18%) in RPBE. On average rev-vdW-DF2 put the 7 from the gas 0.56 eV (77%) too low, the 5 splittings on the surface 0.29 eV (31%) too low and the 3 recombinations 0.28 eV (22%) too high. In rev-vdW-DF2, 29 differences between them of over 0.2 eV (0.87 on average) were 58% off, and 86% had the right sign. So rev-vdW-DF2 missed our pass mark (0.2 eV and 25%, with differences under 50% off and 85% right in sign). RPBE met it. Trends between faces are barely tested. No measured case had a halogen, a precursor or a large ligand, or was on Mo or a silicide.", "In all 26 whole reactions that were checked against tabulated enthalpies (of metal halides, carbonyls and RuO₄), all four methods put the way from the gaseous precursor to the film too far uphill, by a mean 1.6 to 1.9 eV a molecule (47% to 57% of the mean size). Their spread doesn't show this error, and how it's shared among the steps is unknown.", "A random 162 steps were searched again on PET-MAD alone, about three times as hard and from another seed. In rev-vdW-DF2 its top was over 0.1 eV lower (about 14% of a typical barrier) in 24, and that much higher in 11. Only 10 of the lower ones were converged saddles that lead to the products, and those were at most 0.5 eV lower.", "As a test of the program alone, VASP made r²SCAN+rVV10 single points on the same structures for 1099 steps of smaller fragments without spin. Its barriers differed from our DFT code's by a mean 0.004 eV (0.6% of their mean size), and by at most 0.03."], "outcome": "The top is a saddle that was converged on DFT's forces, with a negative curvature along its mode. DFT relaxations from its two sides gave the structures before and after it. Those could stop at 0.05 eV/Å, so either may be a shelf and no true minimum.", "top_above_the_reactants_eV": {"rev-vdW-DF2": 0.83, "r²SCAN+rVV10": 0.64, "optB88-vdW": 0.84, "RPBE": 1.22, "range": "0.58 eV, 66% of their mean size (0.20 eV without RPBE)"}, "reaction_energy_eV": {"rev-vdW-DF2": 0.05, "r²SCAN+rVV10": -0.26, "optB88-vdW": 0.07, "RPBE": 0.44, "range": "0.70 eV, 341% of their mean size (0.33 eV without RPBE)", "signs": "differ"}, "rates": {"about": "By transition-state theory, at kT/h over the highest in free energy of the top and the two sides, with no tunnelling, diffusion or count of equivalent paths. Where two fragments meet, a constant is per site, and is to be multiplied by both coverages. The adsorbate's atoms vibrate harmonically on a rigid slab, with imaginary modes and those under 50 cm⁻¹ raised to that, which understates the entropy of what is loosely bound.", "°C": [200, 300, 400], "forward": {"rev-vdW-DF2_zero_point_change_to_the_top_eV": -0.02, "rev-vdW-DF2_prefactor_over_the_top_at_300_°C_per_s": "1.7e+12", "log10_rate_constant_per_s": {"rev-vdW-DF2": [3.6, 5.1, 6.2], "r²SCAN+rVV10": [5.7, 6.8, 7.6], "optB88-vdW": [3.5, 5.0, 6.1], "RPBE": [-0.5, 1.7, 3.3], "range": [6.2, 5.1, 4.3], "range_without_RPBE": [2.2, 1.8, 1.5]}}, "backward": {"rev-vdW-DF2_zero_point_change_to_the_top_eV": -0.03, "rev-vdW-DF2_prefactor_over_the_top_at_300_°C_per_s": "7.3e+12", "log10_rate_constant_per_s": {"rev-vdW-DF2": [4.8, 6.2, 7.3], "r²SCAN+rVV10": [3.6, 5.2, 6.4], "optB88-vdW": [4.8, 6.2, 7.3], "RPBE": [4.7, 6.2, 7.2], "range": [1.2, 1.0, 0.9], "range_without_RPBE": [1.2, 1.0, 0.9]}}}, "in_rev-vdW-DF2": {"apart": {"PtO*": "Pt to 3 Pt", "Pt*": "Pt to 3 Pt", "O*": "O to 3 Pt"}, "along_the_path": {"before": {"eV_against_the_top_on_the_structures_mesh": -0.04, "parting_Pt1–O2_Å": 2.02, "bonded": "Pt to 3 Pt; O to 2 Pt"}, "top": {"eV_against_the_top_on_the_structures_mesh": 0.0, "parting_Pt1–O2_Å": 2.29, "bonded": "Pt to 3 Pt; O to 2 Pt"}, "after": {"eV_against_the_top_on_the_structures_mesh": -0.56, "parting_Pt1–O2_Å": 3.24, "bonded": "Pt to 3 Pt; O to 3 Pt"}}, "at_the_top": {"bonds_to_the_slab_Å": {"Pt1–Pt(s)": [2.55, 2.57, 2.58], "O2–Pt(s)": [2.04, 2.05]}, "own_bonds_Å": {"Pt1–O2": 2.29}, "bader_charge_e": -0.55, "bader_charges_e": {"Pt1": 0.14, "O2": -0.69}, "work_function_eV": {"clean": 5.95, "with_it": 5.71}, "d_band_centre_of_the_bonded_atoms_when_clean_eV": -2.18, "largest_move_of_a_slab_atom_Å": 0.22, "wavenumbers_cm-1": "159i 86 92 133 312 424", "structure_Å": "Pt1 0.00 0.00 1.84; O2 -1.88 -1.25 1.43; Pt(s) -0.51 -1.71 -0.02; Pt(s) -0.94 1.43 -0.05; Pt(s) 1.86 0.15 0.07; Pt(s) -3.12 -0.34 0.09"}}, "run_times": ["a search for a fragment's poses with the learned potential PET-MAD (78 atoms): 146 s on 16 vCPUs (AMD EPYC).", "a search for a step's saddles with the learned potential PET-MAD, 2 runs (78 atoms): 488 to 679 s each on 16 vCPUs (AMD EPYC, Intel Xeon).", "rev-vdW-DF2 search for a saddle and its ends in our DFT code, with the learned potential PET-MAD choosing the steps, 2 runs (78 atoms): 1,369 to 1,431 s each on 16 vCPUs (AMD EPYC, Intel Xeon).", "rev-vdW-DF2 relaxation of a slab in our DFT code (76 atoms): 85 s on 16 vCPUs (Intel Xeon).", "rev-vdW-DF2 single point on a slab in our DFT code, with a search for lower electronic states, 3 runs (76 to 78 atoms): 46 to 569 s each on 16 vCPUs (AMD EPYC, Intel Xeon).", "r²SCAN+rVV10 single point on a slab in our DFT code, with a search for lower electronic states, 2 runs (76 to 78 atoms): 208 to 291 s each on 16 vCPUs (AMD EPYC).", "optB88-vdW single point on a slab in our DFT code, with a search for lower electronic states, 2 runs (76 to 78 atoms): 48 to 71 s each on 16 vCPUs (AMD EPYC).", "RPBE single point on a slab in our DFT code, with a search for lower electronic states, 2 runs (76 to 78 atoms): 78 s each on 16 vCPUs (AMD EPYC, Intel Xeon).", "searches for saddles and their ends with a learned potential, and not DFT (78 atoms): 14 s on one shared H100.", "rev-vdW-DF2 force constants of an adsorbate by finite differences in our DFT code (78 atoms): 306 s on 16 vCPUs (AMD EPYC)."]}